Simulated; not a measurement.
{"formula": "Sn2VF6", "space_group": "P-3m1", "property": "magnetic ground state among collinear orders", "method": {"name": "r²SCAN+U (U = 1 eV on V)", "program": "dft", "known_error": "On oxides and halides with a U in our tests, it told rightly whether a magnet has a net moment or is an antiferromagnet in 158 of 184, missed measured ordered moments by 0.3 μB on average, and gave an order to 10 of 11 that really have none. Its competing phases and elements may have used any of our builds. Put on one zero, their energies agreed within 0.13 meV per atom in nine of ten, but about one magnetic run in fifty ended in another state."}, "notes": ["The moments are spins alone, and a site's is that within a sphere whose radius is about 0.4 of its atom's shortest bond.", "The values with spin–orbit coupling rest on a further run, with no atom moved and the spins started along c. All the others leave it out.", "In our tests on five chlorides and bromides, the gap in r²SCAN with a U was up to 1.5 eV too narrow. We have tested no fluoride, whose gap may be several eV too narrow."], "caution": "Some of these results are doubtful; see the notes after them.", "structure": {"cell": {"a": 5.994, "c": 4.508}, "sites": [["Sn", "2d", "1/3", "2/3", 0.473], ["V", "1a", 0, 0, 0], ["F", "6i", 0.1735, 0.8265, 0.7575]], "relaxed_in": "r²SCAN+U (U = 1 eV on V)", "starting_structure": "a calculated one from the Alexandria database"}, "values": {"magnetic_order": "antiferromagnetic", "kind_of_order_is_decided_in_this_method": true, "net_moment_μB_per_formula_unit": 0.0, "site_moments_μB": {"V": [2.31, -2.31]}, "with_spin_orbit": {"sizes_of_spin_moments_μB": {"V": 2.31}}, "without_it_on_the_same_k_points": {"sizes_of_spin_moments_μB": {"V": 2.31}}, "list_of_orders": [{"order": "the ground state's order (spins opposed in all of the V–V pairs at 4.51 Å and none at 5.99 Å)", "energy_meV_per_magnetic_atom": -0.6}, {"order": "spins opposed in all of the V–V pairs at 4.51 Å and 2/3 at 5.99 Å", "energy_meV_per_magnetic_atom": -0.2}, {"order": "parallel spins", "energy_meV_per_magnetic_atom": 0}, {"order": "spins opposed in none of the V–V pairs at 4.51 Å and 2/3 at 5.99 Å", "energy_meV_per_magnetic_atom": 0.5}]}, "ground_state": {"method": "r²SCAN+U", "program": "dft", "energy_above_hull_meV_per_atom": 103}, "notes_on_the_results": {"notes": ["By their coarse meshes of k-points, the list's energies can be several meV off.", "The crystal's relaxation moved far from the starting structure.", "The crystal's relaxation began in space group P-3 with 9 atoms in the primitive cell, and ended within 0.03 Å of the higher symmetry of space group P-3m1.", "Spins are opposed in all of the V–V pairs at 4.51 Å and in none at 5.99 Å. The spins form alternating (001) layers, 4.5 Å apart.", "This is the lowest state found from five collinear starts. The list's distances and energies, per V, are from rougher runs with fewer k-points, on the structure relaxed from parallel spins. With the two compared states relaxed and with the full k-points, this state lies 0.6 meV per V below parallel spins. The list leaves out the state without moments, which lies at +3221."]}}